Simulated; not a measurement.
{"formula": "Ba5In4Te4S7", "space_group": "Imm2", "property": "the gap and the moments in a hybrid functional", "method": {"name": "a hybrid functional, starting from the crystal as relaxed in r²SCAN+rVV10", "program": "dft", "settings": {"hybrid": "r2SCAN0"}, "run_in": "r²SCAN0", "as_run": ["The DFT code calculated the crystal as relaxed in r²SCAN+rVV10, with no atom moved, in r²SCAN0, which has 25% exact exchange at every range, with the rest of exchange and correlation from r²SCAN."], "in_general": "Bands and any moments are made self-consistent in the hybrid from the ground state's magnetic order, with atoms held and without spin–orbit coupling. The less a crystal screens, the more exact exchange it needs. In our tests against 125 nonmagnetic solids' measured gaps, HSE06 was mostly nearer where PBE0 gave under 5 eV, which averaged 0.5 too wide. PBE0 was nearer above. Beyond 6.5 eV both fell short. The DFT code gives the levels and the moments, and our own scripts find the band edges among them.", "caveats": ["Spin–orbit coupling, which is left out, may narrow this gap. In our tests on 257 tellurides, pooled over methods from PBE and r²SCAN to hybrids and G₀W₀, it took 0.2 eV off the gap in the median, and up to 0.6."]}, "notes": ["The DFT code calculated the crystal as relaxed in r²SCAN+rVV10, with no atom moved, in r²SCAN0, which has 25% exact exchange at every range, with the rest of exchange and correlation from r²SCAN."], "values": {"band_gap_by_r²SCAN0_in_eV": 2.97}, "structure": {"cell": {"a": 4.391, "b": 39.104, "c": 7.361}, "sites": [["Ba", "2a", 0, 0, 0], ["Ba", "4d", 0, 0.1134, 0.1506], ["Ba", "4d", 0, 0.1846, 0.6505], ["In", "4d", 0, 0.302, 0.6298], ["In", "4d", 0, 0.4458, 0.0092], ["Te", "4d", 0, 0.0893, 0.6524], ["Te", "4d", 0, 0.2407, 0.0633], ["S", "2b", 0, 0.5, 0.1831], ["S", "4d", 0, 0.3418, 0.8835], ["S", "4d", 0, 0.3474, 0.3977], ["S", "4d", 0, 0.4476, 0.6744]], "relaxed_in": "r²SCAN+rVV10", "starting_structure": "a measured one from the Crystallography Open Database"}, "notes_on_the_results": {"notes": ["Band gap (r²SCAN0): 2.97 eV, direct, at Γ. The valence bands are as high at the zone-boundary point k = (0, 1, 0), to within 0.01 eV. Spin–orbit coupling, which is left out, may narrow this gap. In our tests on 257 tellurides, pooled over methods from PBE and r²SCAN to hybrids and G₀W₀, it took 0.2 eV off the gap in the median, and up to 0.6. r²SCAN+rVV10's own gap is 1.66 eV, and direct. Here k is in the reciprocal axes of the conventional cell."]}, "run_times": {"this_calculation": ["r²SCAN0 single point with band energies (20 atoms, 36 k-points, bands at 3 k-points): 2.7 min on 32 vCPUs (Intel Xeon)."]}}